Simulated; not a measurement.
{"formula": "C15H17O4P", "space_group": "P2_1", "property": "band gap", "method": {"name": "HSE06, without phonons or spin–orbit coupling, but for the values that name the coupling", "program": "dft", "known_error": ""}, "notes": ["Coordinates of k are in the reciprocal axes of the conventional cell."], "structure": {"cell": {"a": 6.519, "b": 8.959, "c": 11.922, "beta": 100.53}, "sites": [["C", "2a", 0.0174, 0, 0.0385], ["C", "2a", 0.0544, 0.1621, 0.5972], ["C", "2a", 0.0706, 0.8584, 0.8363], ["C", "2a", 0.1069, 0.787, 0.7359], ["C", "2a", 0.1169, 0.4338, 0.1576], ["C", "2a", 0.1421, 0.504, 0.0587], ["C", "2a", 0.1999, 0.9249, 0.0353], ["C", "2a", 0.2019, 0.3257, 0.7569], ["C", "2a", 0.2334, 0.8535, 0.9345], ["C", "2a", 0.2574, 0.2312, 0.6601], ["C", "2a", 0.2909, 0.7168, 0.7298], ["C", "2a", 0.346, 0.3325, 0.5779], ["C", "2a", 0.4184, 0.1124, 0.7072], ["C", "2a", 0.4213, 0.7784, 0.9274], ["C", "2a", 0.4495, 0.7124, 0.8275], ["H", "2a", -0.0078, 0.0813, 0.6505], ["H", "2a", -0.004, 0.055, 0.1164], ["H", "2a", 0.0623, 0.749, 0.4301], ["H", "2a", 0.081, 0.4077, 0.7256], ["H", "2a", 0.1439, 0.2545, 0.8187], ["H", "2a", 0.2411, 0.4346, 0.2315], ["H", "2a", 0.2867, 0.5615, 0.0545], ["H", "2a", 0.237, 0.4221, 0.5457], ["H", "2a", 0.3155, 0.6673, 0.6504], ["H", "2a", 0.3209, 0.9198, 0.1108], ["H", "2a", 0.3387, 0.3857, 0.8015], ["H", "2a", 0.3644, 0.0454, 0.7725], ["H", "2a", 0.4509, 0.037, 0.6406], ["H", "2a", 0.4049, 0.1581, 0.1789], ["H", "2a", 0.4354, 0.6666, 0.2541], ["H", "2a", 0.4957, 0.3802, 0.6171], ["H", "2a", 0.4548, 0.2756, -0.0018], ["P", "2a", 0.1976, 0.1616, 0.4076], ["O", "2a", 0.0502, 0.2987, 0.3601], ["O", "2a", 0.0857, 0.0787, 0.4965], ["O", "2a", 0.2489, 0.0597, 0.3211], ["O", "2a", 0.3879, 0.2466, 0.4795]], "relaxed_in": "r²SCAN+rVV10", "starting_structure": "a measured one from the Crystallography Open Database"}, "values": {"band_gap_eV": 3.72, "gap_type": "indirect", "valence_top_at": "zone-boundary point k = (0, 0, 0.5)", "conduction_bottom_at": "zone-boundary point k = (0.5, 0, 0)", "least_direct_gap_eV": 3.95, "least_direct_gap_at": "Γ", "band_gap_with_spin_orbit_eV": 3.72}, "ground_state": {"method": "r²SCAN+rVV10", "program": "dft", "energy_above_hull_meV_per_atom": 145, "band_gap_eV": 3.05, "magnetic_order": "none"}, "notes_on_the_results": {"notes": ["Spin–orbit coupling doesn't change the gap in r²SCAN on this structure, and so is taken not to change HSE06's.", "The remaining notes are on the crystal's structure and ground state.", "Its volume ends 7% smaller than in the measured structure from which it began. The calculation leaves out thermal and zero-point expansion."]}, "run_times": {"this_property": ["HSE06 single point with band energies (74 atoms, 12 k-points, bands at 6 k-points): 62 s on 32 vCPUs (Intel Xeon).", "r²SCAN single point, 2 runs (74 atoms): 19 s (16 k-points) and 56 s (72 k-points) on 16 vCPUs (Intel Xeon).", "r²SCAN single point with band energies, 2 runs (74 atoms, 16 k-points): 63 s (bands at 40 k-points) and 1.8 min (bands at 70 k-points) on 16 vCPUs (Intel Xeon).", "r²SCAN+SOC single point with band energies (74 atoms, 16 k-points, with a search for the band edges over many further k-points): 5.8 min on 16 vCPUs (Intel Xeon).", "Together these used 3.2 vCPU-hours.", "Of these, the runs added for a study of the band edges with spin–orbit coupling (methods run: r²SCAN, r²SCAN+SOC) used 2.6 vCPU-hours.", "A calculation may also rest on runs that weren't added for it."]}}